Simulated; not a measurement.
{"step": "CH3NH2* → CH3* + NH2*", "face": "CoAl(110)", "about": "Part of a network of reactions for the thermal atomic layer deposition of CoAl on itself. The slab was cut from the crystal at rev-vdW-DF2's lattice (a = 2.839 Å), and is 6.2 Å thick, with its lowest 50% of atoms held and Al and Co outermost. It's the face that NiAl and RhAl have lowest in rev-vdW-DF2, and its surface energy is 5% above that of CoAl's own lowest, (210), at the middle of the film's range of chemical potentials. In rev-vdW-DF2's tests of this slab with Cl, CO and an adatom, a finer k-mesh than the energies' moved an energy of adsorption by up to 0.02 eV (0.8%), a wider cell (where the site was the same) by 0.006 eV (0.3%), and more held layers by 0.04 eV (1.9%), where the percentages are of those energies' mean size. The clean slab has no moment in rev-vdW-DF2, but r²SCAN+rVV10 has a magnetic state that is 41 meV an atom lower, which isn't used.", "method": "Plane-wave PAW DFT in our DFT code. rev-vdW-DF2 made the structures and vibrations, from starts that learned potentials proposed, and r²SCAN+rVV10, optB88-vdW and RPBE are single points on those structures. optB88-vdW is close kin to rev-vdW-DF2, so their agreement shows little, and RPBE has no dispersion, so it binds large fragments too weakly. A star marks what is adsorbed. Each fragment is alone in its cell on a clean face, where a film that grows is crowded and rough. Energies are electronic, with no zero-point energy unless they say so. The slab is Al32Co32, with its lowest 32 atoms held, in a cell of 0.91 nm² by 22.5 Å, with a dipole correction. Its k-mesh is 2×2 shifted for structures and 3×3 shifted for energies, which are extrapolated from a Gaussian smearing of 0.2 eV. Each energy had a search for lower electronic states. rev-vdW-DF2's also tested for a magnet, and the other methods have spin only where it found one. Wavenumbers are with the slab held still, so by the reduced mass the stretch of a bond to one of its atoms is too low, by up to about half where that atom is much the lighter. Reactants and products are each at their lowest found, and apart, from runs that aren't among those timed here. Free molecules and solids were relaxed in rev-vdW-DF2 too, in cells and meshes of their own, and each method has one cutoff for them and the slab. Atoms count as bonded within 1.22 times the sum of their covalent radii plus 0.1 Å, and hollows of different stacking aren't told apart.", "search": "The learned potential PET-MAD began 18 scans and 40 guesses with the bonds half made, and refined the lowest, which it also tried at 24 other places. Another learned potential climbed from 32 copies of the lowest tops. DFT tried 4 of the lowest paths, and a lower one may exist. Moves between sites and conformers are taken to be faster than the step. One calculator jumped between all these structures, which is the likely cause of any warning on its trajectory's energy.", "known_errors": ["Against 15 barriers of small molecules on Ru, Rh, Ir and NiAl, derived from measurements (three are those of functionals that match molecular beams, one of them RPBE), the mean absolute error was 0.41 eV (46% of the mean size) in rev-vdW-DF2, 0.50 (55%) in r²SCAN+rVV10, 0.35 (39%) in optB88-vdW and 0.16 (18%) in RPBE. On average rev-vdW-DF2 put the 7 from the gas 0.56 eV (77%) too low, the 5 splittings on the surface 0.29 eV (31%) too low and the 3 recombinations 0.28 eV (22%) too high. In rev-vdW-DF2, 29 differences between them of over 0.2 eV (0.87 on average) were 58% off, and 86% had the right sign. So rev-vdW-DF2 missed our pass mark (0.2 eV and 25%, with differences under 50% off and 85% right in sign). RPBE met it. Trends between faces are barely tested. No measured case had a halogen, a precursor or a large ligand, or was on Mo or a silicide.", "A random 162 steps were searched again on PET-MAD alone, about three times as hard and from another seed. In rev-vdW-DF2 its top was over 0.1 eV lower (about 14% of a typical barrier) in 24, and that much higher in 11. Only 10 of the lower ones were converged saddles that lead to the products, and those were at most 0.5 eV lower.", "As a test of the program alone, VASP made r²SCAN+rVV10 single points on the same structures for 1099 steps of smaller fragments without spin. Its barriers differed from our DFT code's by a mean 0.004 eV (0.6% of their mean size), and by at most 0.03."], "outcome": "The top is a saddle that was converged on DFT's forces, with a negative curvature along its mode. DFT relaxations from its two sides gave the structures before and after it. Those could stop at 0.05 eV/Å, so either may be a shelf and no true minimum.", "top_above_the_reactants_eV": {"rev-vdW-DF2": 2.01, "r²SCAN+rVV10": 2.19, "optB88-vdW": 2.05, "RPBE": 2.18, "range": "0.18 eV, 9% of their mean size (0.18 eV without RPBE)"}, "top_above_the_free_molecule_eV": {"rev-vdW-DF2": 0.9, "r²SCAN+rVV10": 0.9, "optB88-vdW": 0.96, "RPBE": 1.69, "range": "0.79 eV, 71% of their mean size (0.06 eV without RPBE)", "signs": "agree"}, "reaction_energy_eV": {"rev-vdW-DF2": -0.4, "r²SCAN+rVV10": -0.56, "optB88-vdW": -0.36, "RPBE": -0.11, "range": "0.45 eV, 126% of their mean size (0.20 eV without RPBE)", "signs": "agree"}, "rates": {"about": "By transition-state theory, at kT/h over the highest in free energy of the top and the two sides, with no tunnelling, diffusion or count of equivalent paths. Where two fragments meet, a constant is per site, and is to be multiplied by both coverages. The adsorbate's atoms vibrate harmonically on a rigid slab, with imaginary modes and those under 50 cm⁻¹ raised to that, which understates the entropy of what is loosely bound.", "°C": [200, 300, 400], "forward": {"rev-vdW-DF2_zero_point_change_to_the_top_eV": -0.13, "rev-vdW-DF2_prefactor_over_the_top_at_300_°C_per_s": "1.3e+13", "log10_rate_constant_per_s": {"rev-vdW-DF2": [-7.0, -3.4, -0.9], "r²SCAN+rVV10": [-8.9, -4.9, -2.2], "optB88-vdW": [-7.4, -3.8, -1.2], "RPBE": [-8.8, -4.9, -2.1], "range": [1.9, 1.5, 1.3], "range_without_RPBE": [1.9, 1.5, 1.3]}}, "backward": {"rev-vdW-DF2_zero_point_change_to_the_top_eV": 0.06, "rev-vdW-DF2_prefactor_over_the_top_at_300_°C_per_s": "6.3e+13", "log10_rate_constant_per_s": {"rev-vdW-DF2": [-12.5, -7.9, -4.6], "r²SCAN+rVV10": [-16.1, -10.8, -7.2], "optB88-vdW": [-12.5, -7.9, -4.7], "RPBE": [-11.2, -6.8, -3.7], "range": [4.9, 4.0, 3.5], "range_without_RPBE": [3.6, 2.9, 2.6]}}, "from_the_gas": {"about": "Of an ideal gas that is trapped at every collision, and then either leaves or takes this step, on 15 sites a nm².", "collisions_per_site_and_s_at_10_Pa": [14000.0, 13000.0, 12000.0], "log10_chance_per_collision": {"rev-vdW-DF2": [-12.9, -11.2, -9.9], "r²SCAN+rVV10": [-12.9, -11.2, -9.9], "optB88-vdW": [-13.6, -11.7, -10.3], "RPBE": [-21.4, -18.2, -15.8], "range": [8.5, 7.0, 5.9], "range_without_RPBE": [0.7, 0.5, 0.4]}}}, "in_rev-vdW-DF2": {"apart": {"CH3NH2*": "N to 1 Co", "CH3*": "C to 1 Al and 2 Co", "NH2*": "N to 1 Al and 1 Co"}, "along_the_path": {"before": {"eV_against_the_top_on_the_structures_mesh": -2.03, "parting_C1–N5_Å": 1.49, "bonded": "N to 1 Co"}, "top": {"eV_against_the_top_on_the_structures_mesh": 0.0, "parting_C1–N5_Å": 1.9, "bonded": "C to 1 Co; N to 2 Co"}, "after": {"eV_against_the_top_on_the_structures_mesh": -1.95, "parting_C1–N5_Å": 2.93, "bonded": "C to 2 Co; H to 1 Co; N to 2 Co"}}, "at_the_top": {"bonds_to_the_slab_Å": {"C1–Co(s)": [2.35], "N5–Co(s)": [2.03, 2.1]}, "own_bonds_Å": {"C1–H2": 1.09, "C1–H3": 1.1, "C1–H4": 1.09, "N5–H6": 1.02, "N5–H7": 1.02}, "bader_charge_e": -0.14, "bader_charges_e": {"C1": -0.04, "H2": 0.04, "H3": 0.07, "H4": 0.04, "N5": -0.98, "H6": 0.37, "H7": 0.37}, "work_function_eV": {"clean": 5.0, "with_it": 4.01}, "d_band_centre_of_the_bonded_atoms_when_clean_eV": -0.72, "largest_move_of_a_slab_atom_Å": 0.37, "wavenumbers_cm-1": "607i 51 104 142 198 213 394 674 713 866 942 955 1170 1368 1383 1548 2892 3033 3106 3315 3380", "structure_Å": "C1 0.00 0.00 2.46; H2 -0.85 0.46 2.98; H3 0.61 0.76 1.95; H4 0.62 -0.63 3.10; N5 -0.94 -1.42 1.63; H6 -0.45 -2.16 2.14; H7 -1.81 -1.25 2.14; Co(s) -0.16 -0.30 0.14; Co(s) -1.64 -2.39 -0.09"}}, "notes": ["No barrier was sought between the gas and its adsorbed state."], "run_times": ["a search for a fragment's poses with the learned potential PET-MAD (71 atoms): 150 s on 16 vCPUs (AMD EPYC).", "a search for a step's saddles with the learned potential PET-MAD (71 atoms): 1,485 s on 16 vCPUs (AMD EPYC).", "rev-vdW-DF2 search for a saddle and its ends in our DFT code, with the learned potential PET-MAD choosing the steps, 2 runs (71 atoms): 355 to 624 s each on 16 vCPUs (AMD EPYC).", "rev-vdW-DF2 relaxation of a slab in our DFT code (64 atoms): 17 s on 16 vCPUs (AMD EPYC).", "rev-vdW-DF2 single point on a slab in our DFT code, with a search for lower electronic states, 3 runs (64 to 71 atoms): 11 to 339 s each on 16 vCPUs (AMD EPYC).", "r²SCAN+rVV10 single point on a slab in our DFT code, with a search for lower electronic states, 2 runs (64 to 71 atoms): 62 to 125 s each on 16 vCPUs (AMD EPYC).", "optB88-vdW single point on a slab in our DFT code, with a search for lower electronic states, 2 runs (64 to 71 atoms): 23 to 44 s each on 16 vCPUs (AMD EPYC).", "RPBE single point on a slab in our DFT code, with a search for lower electronic states, 2 runs (64 to 71 atoms): 15 to 35 s each on 16 vCPUs (AMD EPYC).", "searches for saddles and their ends with a learned potential, and not DFT (71 atoms): 17 s on one shared H100.", "rev-vdW-DF2 force constants of an adsorbate by finite differences in our DFT code, 2 runs (71 atoms): 211 to 305 s each on 16 vCPUs (AMD EPYC)."]}